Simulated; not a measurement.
{"formula": "ZnSnO3", "space_group": "R3c", "property": "point defect", "of": {"defect": "Li on Zn's site"}, "method": {"name": "DD-RSH-CAM supercell at one k-point, with the atoms held where r²SCAN left them after a search in PBEsol, and corrected for its size", "program": "VASP 6.6.1, with our DFT code for the band gap and the permittivities, and pydefect 0.10.1 for the correction", "known_error": "Four deep acceptors' levels were 0.4 to 1.2 eV deeper than measured."}, "notes": ["Charges from +1 to −1 were calculated, in a supercell of 80 atoms whose images lie 10.5 Å apart. There, at one mean-value k-point, away from Γ, VASP relaxed seven defect structures with PBEsol, and then, with r²SCAN, the best at each charge that the defect held. A relaxation stops, often at its first step in the second functional, once it is predicted to gain under 4 meV more in the first or 8 meV in the second, and that gain is counted. One that runs out of steps may have up to 50 meV left. The size correction (after Kumagai and Oba) uses a static permittivity of 13 to 22 by axis.", "VASP then ran DD-RSH-CAM on three of the defect's structures and on the perfect cell, with the atoms held. Those are the states that were stable in r²SCAN or might become so, and the hybrid hasn't tested any other charge. The valence-band top is the perfect cell's highest level, moved by r²SCAN's step from its k-point to the true top, and the gap of 4.4 eV is DD-RSH-CAM's by our DFT code. These values leave out spin–orbit coupling, which hardly changes the ground state's gap. DD-RSH-CAM's share of exact exchange falls from 100% at short range to 23% at long range, which is the inverse of the crystal's electronic permittivity, and is half way between at 0.3 Å.", "This Li has no valence electron left to give once the defect's charge is −1, so at +1 the further holes are on the host's atoms, some of which may have formed a new bond. Only the nearest neighbours are listed, so longer bonds may be left out.", "The remaining notes are on the crystal's structure and ground state.", "The gap of an oxide of Zn, Cd, In or tetravalent Sn in r²SCAN is often half the real one."], "caution": "Some of these results are doubtful; see the notes after them.", "values": {"host_band_gap_eV": 4.37, "stable_charges": [1, 0, -1], "transition_levels": [{"charges": "+1/0", "above_valence_band_eV": 1.61, "below_conduction_band_eV": 2.76}, {"charges": "0/-1", "above_valence_band_eV": 1.78, "below_conduction_band_eV": 2.59}]}, "structure": {"cell": {"a": 5.27, "c": 14.02}, "sites": [["Zn", "6a", 0, 0, 0], ["Sn", "6a", 0, 0, 0.2179], ["O", "18b", 0.0358, 0.3569, 0.2876]], "relaxed_in": "r²SCAN", "starting_structure": "a calculated one from the Materials Project"}, "ground_state": {"method": "r²SCAN", "program": "our DFT code", "energy_above_hull_meV_per_atom": 32, "magnetic_order": "none"}, "notes_on_the_results": {"notes": ["As the Fermi level rises through the gap, the defect's charge goes from +1 to 0, then −1. (+1/0) lies 1.61 eV above the valence-band top and 2.76 eV below the conduction-band bottom. (0/−1) lies 1.78 eV above the valence-band top and 2.59 eV below the conduction-band bottom.", "Counting from the valence-band top, the study from r²SCAN's energies, in HSE06's gap of 3.1 eV, has (+1/0) unsettled at 0.66 eV; (0/−1) at 0.79 eV. That puts (0/−1) 2.35 eV below HSE06's conduction-band bottom. That study's energy at a charge of 0 isn't plain r²SCAN's, whose self-interaction tends to spread a carrier. The trapped hole's energy is taken from its orbital, as calculated in the same structure without that carrier.", "At a charge of −1, it has 6 O at 2.00 to 2.38 Å, where Zn had 6 O at 1.99 to 2.33 Å. At a charge of 0, with one unpaired electron and 82% of the atoms' spin on one O, it has 6 O at 1.96 to 2.45 Å, where Zn had 6 O at 1.99 to 2.33 Å. At a charge of +1, it has 5 O at 1.91 to 2.25 Å, where Zn had 6 O at 1.99 to 2.33 Å (of which 1 O is now 2.64 Å away), and lies 0.3 Å off the site, and 2 O atoms have moved 0.7 to 0.9 Å off their sites.", "At a charge of +1, DD-RSH-CAM leaves a force of 1.4 eV/Å, net of any in the perfect cell, on an atom, so that state might gain up to some tenths of an eV by relaxing. With self-interaction taken out, the study in r²SCAN traps a hole 0.79 eV from the valence-band top, at a charge of 0. Methods can differ by half an eV or more on such a carrier, even on one structure.", "The charge 0 is stable by only 0.08 eV, which is within this method's error, so it may not be stable at all. In our tests on nine oxides of Zn, Cd or main-group metals, DD-RSH-CAM's gap was always wider than the measured one, by 0.7 eV on average. So this gap may be too wide, and levels may lie nearer one edge or both than is given.", "The remaining notes are on the crystal's structure and ground state.", "Only estimates put some other structures of this formula higher, so one may still be lower. They rest partly on a stored DFT result in VASP's r²SCAN+rVV10, shifted by a fit to the scale of our DFT code's r²SCAN, and partly on a structure that a learned potential relaxed, and DFT didn't."]}, "run_times": {"this_property": ["Our DFT code, r²SCAN DFPT permittivity and Born charges with their ground state (10 atoms, 5×5×5 k-mesh, further k-points of its own for the field's response): 27 s on 4 vCPUs (AMD EPYC 9R45).", "Our DFT code, RPA@r²SCAN dielectric matrix at one q-point with its ground state (10 atoms, 4 k-points, 1,009 empty bands, 150 eV screening cutoff): 10 s on 16 vCPUs (AMD EPYC).", "Our DFT code, DD-RSH-CAM single point (10 atoms, 108 k-points): 27 s on 16 vCPUs (AMD EPYC).", "Our DFT code, r²SCAN single point (10 atoms, 108 k-points): 4 s on 4 vCPUs (AMD EPYC).", "Our DFT code, HSE06 single point (10 atoms, 108 k-points): 14 s on 16 vCPUs (Intel Xeon).", "Our DFT code, r²SCAN single point with band energies (10 atoms, 196 k-points, bands at 4 k-points): 5 s on 4 vCPUs (AMD EPYC).", "Our DFT code, r²SCAN DFPT Γ-point phonons, permittivity and Born charges with their ground state (10 atoms, 5×5×5 k-mesh, further k-points of its own for the field's response): 28 s on 16 vCPUs (AMD EPYC).", "pydefect, finite-size charge corrections, 15 runs: 2 to 3 s each on 4 vCPUs, summing to 32 s.", "Its runs, timed or not, include those on the perfect crystal, and the semilocal search for the defect's structures."]}}